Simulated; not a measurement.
{"series": "Ta on B's site in different crystals, at a charge of +2, as a scatterer of heat", "what_changes": "the host, in order of its own conductivity", "about": "These values are gathered from the members' own records, and the series may have further members that aren't given here. A pair of members is compared in the methods that have both. The methods disagree on it if two put it in opposite orders, each by more than any stated margin, and it's otherwise too close to tell if one is within that margin. Signs are counted likewise. A percentage is null where the mean size is within the margin. Agreement between methods doesn't show that they're right.", "quantities": [{"quantity": "the thermal resistivity that 1e20 defects per cm³ add at 300 K, in m K/kW", "methods_and_checks": ["Each value is from VASP's force constants in that method, our T-matrix for one defect, and phono3py's Boltzmann equation, with our own sum over the three lowest branches. HSE06 and PBEsol take part of their force constants from r²SCAN, so the three aren't independent. Scattering by free carriers is left out, and for dopants that give them the measured added resistivity is typically four times r²SCAN's. For other impurities r²SCAN's is typically off by a factor of 1.6, either way. Both missed our pass mark of 1.5. Defects nearly always lower the conductivity, so the tally of signs says little here."], "members": [{"member": "BP", "note": "In r²SCAN the guest has moved 0.9 Å off the site of the B that it replaces, so it isn't a plain substitution.", "r²SCAN": 8.02, "HSE06": 7.62, "PBEsol": 8.09}, {"member": "cubic BN", "r²SCAN": 2.93, "HSE06": 2.76, "PBEsol": 2.8}], "agreement": {"all methods": {"on_each_member's_sign": {"agree": 2, "disagree": 0}, "on_each_pair's_order": {"agree": 1, "disagree": 0}}, "HSE06 against r²SCAN": {"on_each_member's_sign": {"agree": 2, "disagree": 0}, "on_each_pair's_order": {"agree": 1, "disagree": 0}, "mean_difference": -0.285, "mean_absolute_difference_as_percent_of_the_mean_size": 5.2, "mean_absolute_difference_in_changes_between_members_as_percent_of_their_mean_size": 4.5}, "PBEsol against r²SCAN": {"on_each_member's_sign": {"agree": 2, "disagree": 0}, "on_each_pair's_order": {"agree": 1, "disagree": 0}, "mean_difference": -0.03, "mean_absolute_difference_as_percent_of_the_mean_size": 1.8, "mean_absolute_difference_in_changes_between_members_as_percent_of_their_mean_size": 3.9}}}, {"quantity": "the fall in the conductivity, as a mean over directions, at 300 K with 1e20 defects per cm³, in per cent", "methods_and_checks": ["Each value is from VASP's force constants in that method, our T-matrix for one defect, and phono3py's Boltzmann equation, with our own sum over the three lowest branches. HSE06 and PBEsol take part of their force constants from r²SCAN, so the three aren't independent. Scattering by free carriers is left out, and for dopants that give them the measured added resistivity is typically four times r²SCAN's. For other impurities r²SCAN's is typically off by a factor of 1.6, either way. Both missed our pass mark of 1.5. Defects nearly always lower the conductivity, so the tally of signs says little here."], "members": [{"member": "BP", "note": "In r²SCAN the guest has moved 0.9 Å off the site of the B that it replaces, so it isn't a plain substitution.", "r²SCAN": 78.4, "HSE06": 79.6, "PBEsol": 79.3}, {"member": "cubic BN", "r²SCAN": 69.8, "HSE06": 70.8, "PBEsol": 70.3}], "agreement": {"margin": 1.0, "all methods": {"on_each_member's_sign": {"agree": 2, "disagree": 0}, "on_each_pair's_order": {"agree": 1, "disagree": 0}}, "HSE06 against r²SCAN": {"on_each_member's_sign": {"agree": 2, "disagree": 0}, "on_each_pair's_order": {"agree": 1, "disagree": 0}, "mean_difference": 1.1, "mean_absolute_difference_as_percent_of_the_mean_size": 1.5, "mean_absolute_difference_in_changes_between_members_as_percent_of_their_mean_size": 2.3}, "PBEsol against r²SCAN": {"on_each_member's_sign": {"agree": 2, "disagree": 0}, "on_each_pair's_order": {"agree": 1, "disagree": 0}, "mean_difference": 0.7, "mean_absolute_difference_as_percent_of_the_mean_size": 0.9, "mean_absolute_difference_in_changes_between_members_as_percent_of_their_mean_size": 4.7}}}, {"quantity": "the guest's mean stiffness against being moved alone, as a change in per cent from that of the atom that it replaces", "methods_and_checks": ["Each value is from VASP's force constants in that method, our T-matrix for one defect, and phono3py's Boltzmann equation, with our own sum over the three lowest branches. HSE06 and PBEsol take part of their force constants from r²SCAN, so the three aren't independent. Scattering by free carriers is left out, and for dopants that give them the measured added resistivity is typically four times r²SCAN's. For other impurities r²SCAN's is typically off by a factor of 1.6, either way. Both missed our pass mark of 1.5."], "members": [{"member": "BP", "note": "In r²SCAN the guest has moved 0.9 Å off the site of the B that it replaces, so it isn't a plain substitution.", "r²SCAN": 30.0, "HSE06": 26.0, "PBEsol": 26.0}, {"member": "cubic BN", "r²SCAN": 61.0, "HSE06": 55.0, "PBEsol": 56.0}], "agreement": {"margin": 2.0, "all methods": {"on_each_member's_sign": {"agree": 2, "disagree": 0}, "on_each_pair's_order": {"agree": 1, "disagree": 0}}, "HSE06 against r²SCAN": {"on_each_member's_sign": {"agree": 2, "disagree": 0}, "on_each_pair's_order": {"agree": 1, "disagree": 0}, "mean_difference": -5.0, "mean_absolute_difference_as_percent_of_the_mean_size": 11.0, "mean_absolute_difference_in_changes_between_members_as_percent_of_their_mean_size": 6.5}, "PBEsol against r²SCAN": {"on_each_member's_sign": {"agree": 2, "disagree": 0}, "on_each_pair's_order": {"agree": 1, "disagree": 0}, "mean_difference": -4.5, "mean_absolute_difference_as_percent_of_the_mean_size": 9.9, "mean_absolute_difference_in_changes_between_members_as_percent_of_their_mean_size": 3.2}}}]}